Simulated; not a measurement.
{"formula": "Eu4Bi2O", "space_group": "I4/mmm", "property": "Bader charges", "method": {"name": "r²SCAN+rVV10, with Bader's analysis of the density", "program": "our DFT code", "known_error": "In our tests on over 100 crystals, our DFT code's and VASP's mean charges of an element differed by 0.01 e in the median, and by about 0.3 e at most, in perchlorates, where our DFT code's match a calculation with all the electrons."}, "notes": ["A Bader charge is not an oxidation state: in a salt it's usually smaller, and in an alloy it also counts how the atoms share the space.", "Our own script averages the atoms' charges, and gives any maximum of the density on a bond between two like atoms of a non-metal or metalloid to those atoms.", "Electrons between the atoms, as in an electride, count as an atom's unless the density has a maximum there.", "The values leave out spin–orbit coupling.", "The remaining notes are on the crystal's structure and ground state.", "r²SCAN can make the volume of a compound of divalent Eu 5% too small."], "caution": "The crystal's structure or ground state is in some doubt; see the notes after the results.", "values": {"mean_charges_e": {"Eu": 1.28, "Bi": -1.82, "O": -1.46}, "mean_basin_volumes_Å3": {"Eu": 22.0, "Bi": 50.2, "O": 14.2}}, "structure": {"cell": {"a": 4.887, "c": 16.964}, "sites": [["Eu", "4c", 0, 0.5, 0], ["Eu", "4e", 0, 0, 0.1639], ["Bi", "4e", 0, 0, 0.3603], ["O", "2a", 0, 0, 0]], "relaxed_in": "r²SCAN+rVV10", "starting_structure": "a calculated one from the Materials Project"}, "ground_state": {"method": "r²SCAN+rVV10", "program": "our DFT code", "energy_above_hull_meV_per_atom": 0, "magnetic_order": "ferromagnetic", "kind_of_order_is_decided_in_this_method": false}, "notes_on_the_results": {"notes": ["The remaining notes are on the crystal's structure and ground state.", "The magnetic order is undecided, since the lowest states are too close to rank with confidence.", "r²SCAN puts europium's filled 4f states too high, which often closes a gap, and then makes its magnetic order unreliable. In that functional the crystal's electrons nearly fill whole bands, so the real one may well be a semiconductor.", "Spin–orbit coupling takes the ground state's density of states at the Fermi level from 0.07 to 0.17 per eV per atom.", "r²SCAN+rVV10 can choose the wrong magnetic order in a metal."]}, "run_times": {"this_property": ["Our DFT code, r²SCAN+rVV10 single point with Bader charges (7 atoms, 392 k-points, spin-polarised): 80 s on 4 vCPUs (AMD EPYC)."]}}